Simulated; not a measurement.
{"material": "Nb₄N₅ on BAs(110)", "family": "metallic compounds on III–V and II–VI semiconductors", "design": {"semiconductor": "BAs", "face": "(110)", "contact": "Nb4N5"}, "name": "Nb₄N₅ on BAs(110)", "semiconductor": "BAs", "semiconductor_face": "(110)", "contact": "Nb4N5", "contact_structure": "relaxed from COD 1539323", "contact_space_group": "I4/m", "spin": "none, so any magnetic order is left out", "terminating_element": null, "segregated_element": null, "method": "Periodic cells of alternating semiconductor and contact, each with two interfaces and its own orientation of the contact, which takes the strain. The learned potential PET-MAD chose each cell's endings and arrangement. Our DFT code then relaxed all but the semiconductor's middle in r²SCAN (PAW, 480 eV). A barrier joins r²SCAN's Fermi level to the bulk's HSE06 band edges through the electrostatic potential in that middle, with spin–orbit coupling in the valence edge. It and the interface energy are means of the cell's two interfaces. The interface energy is against the bulk semiconductor and the strained contact, whose strain energy is the learned potential's, at the chemical potentials given, which are in the middle of any range that is left free, and against the pure element for any added atoms. That with no reservoir has each cell at the potentials that favour it least, of those that the two crystals allow. A relaxation has settled once its forces are under 0.12 eV/Å and the next step promises under 0.03 eV, or once they are under 0.35 eV/Å and two steps have gained under 0.03 eV.", "check_against_measurements": {"summary": "This method failed its comparison with measurements on such contacts. Against 47 published barriers of cleanly laid contacts on III–V crystals, nearly all pure metals and two on an antimony-covered face, it was 0.30 eV off (root mean square), and 0.19 eV too low on average. The difference between two contacts on one crystal was 0.22 eV off, which is worse than the 0.17 eV of predicting none, though the difference between two semiconductors under one metal did beat that. These compounds, the ordered alloys and interface energies are unchecked. So these values are this method's, and aren't known to be a real contact's.", "properties": {}}, "notes": ["with one cell, the barrier is that of the arrangement found, and another search could give a different one", "arsenic's chemical potential is against its layers as r²SCAN relaxed them, which lie much further apart than in grey arsenic", "every interface is clean and at 0 K; the search lets the outer 3 to 4 Å of each crystal mix, which for a reactive metal can take up most or all of the contact, as that may be only 11 Å thick", "the search is short and can miss the lowest arrangement, and the barriers have no image lowering or band bending", "the k-mesh is shifted to leave out the zone's centre, so states at a band's very edge aren't sampled; a negative barrier means that the Fermi level lies in the band, and its size is rough", "VASP supplied the band edges' small steps from the k-mesh to the true extrema, and the spin–orbit shift"], "caution": "Some of these results are doubtful; see the notes after them.", "electron_barrier_eV": 1.46, "hole_barrier_eV": 0.3, "hse06_band_gap_eV": 1.76, "interface_energy_J_per_m2": 1.87, "interface_energy_with_no_reservoir_J_per_m2": 2.15, "values_are": "means over the cells", "cells_without_a_result": 0, "barrier_standard_error_eV": 0.14, "barrier_standard_error_is": "from the 0.14 eV by which such a contact's cells usually scatter", "chemical_potentials_against_the_elements_eV": {"B": -0.1, "As": -0.1, "Nb": -1.39, "N": -1.11}, "cells": [{"contact_face": "(110)", "contact_strains_percent": [5.5, -1.6], "area_angstrom2": 64.8, "formula": "As48B45N42Nb35", "electron_barrier_eV": 1.46, "hole_barrier_eV": 0.3, "interface_energy_J_per_m2": 1.87, "k_mesh": [4, 4, 1], "largest_force_eV_per_angstrom": 0.152, "relaxation_settled": true, "thickest_mixed_layer_angstrom": 0.0, "contact_atoms": 77, "contact_atoms_over_3.6_angstrom_from_the_semiconductors": 48, "structure_from_the_learned_potential": {"lattice_angstrom": [[6.769, 4.786, 0.0], [-6.769, 4.786, 0.0], [-1.055, 1.46, 33.995]], "species": ["Nb", "Nb", "N", "Nb", "N", "N", "Nb", "Nb", "N", "Nb", "N", "N", "Nb", "Nb", "N", "N", "N", "Nb", "Nb", "N", "N", "N", "Nb", "B", "B", "B", "As", "As", "As", "As", "As", "As", "As", "B", "As", "B", "B", "B", "B", "As", "B", "As", "B", "As", "B", "As", "B", "As", "B", "As", "B", "As", "B", "As", "B", "As", "B", "As", "B", "As", "B", "As", "B", "As", "B", "As", "B", "As", "B", "As", "B", "As", "B", "As", "B", "As", "B", "As", "B", "As", "B", "As", "B", "As", "B", "As", "B", "As", "B", "As", "B", "As", "B", "As", "As", "As", "B", "B", "As", "As", "B", "B", "B", "B", "As", "As", "B", "B", "As", "As", "As", "As", "As", "B", "B", "As", "Nb", "Nb", "N", "N", "N", "Nb", "Nb", "Nb", "N", "N", "Nb", "N", "N", "N", "Nb", "N", "Nb", "Nb", "N", "N", "N", "Nb", "Nb", "Nb", "N", "N", "N", "Nb", "Nb", "Nb", "N", "N", "N", "Nb", "Nb", "Nb", "N", "N", "N", "N", "N", "N", "Nb", "Nb", "Nb", "N", "N", "N", "Nb", "Nb", "Nb", "N", "N", "N"], "cartesian_positions_angstrom": [[1.111, 5.034, -12.909], [5.521, 5.0, -12.887], [-1.205, 5.067, -12.837], [-3.394, 4.921, -12.808], [-5.699, 4.982, -12.771], [3.292, 5.056, -12.603], [3.404, 3.05, -11.812], [-1.179, 3.119, -11.819], [-1.284, 7.886, -11.769], [0.709, 7.859, -11.732], [1.08, 3.165, -11.736], [-3.421, 3.146, -11.489], [0.942, 1.165, -11.053], [-1.372, 5.917, -11.013], [-1.097, 1.166, -10.995], [0.811, 5.944, -10.968], [-3.542, 5.924, -10.929], [3.671, 6.091, -10.655], [1.06, 4.303, -9.926], [3.143, 4.071, -9.88], [-5.857, 4.133, -9.868], [-1.155, 3.978, -9.845], [-3.506, 4.352, -9.549], [-6.502, 4.694, -8.606], [-0.781, 4.551, -8.536], [3.426, 4.638, -8.522], [2.06, 6.287, -8.47], [1.65, 1.446, -8.428], [-1.79, 6.251, -8.419], [5.157, 5.799, -8.407], [-3.36, 3.605, -6.83], [0.066, 8.366, -6.806], [-0.082, 3.582, -6.782], [-1.715, 2.298, -6.753], [3.372, 3.615, -6.721], [1.675, 2.467, -6.712], [-1.692, 7.251, -6.692], [1.757, 7.194, -6.678], [-3.369, 4.8, -5.106], [1.688, 5.97, -5.06], [0.018, -0.006, -5.097], [-1.695, 6.001, -5.062], [-0.027, 4.8, -5.094], [-1.684, 1.176, -5.049], [3.382, 4.804, -5.056], [-5.077, 5.99, -5.074], [-1.692, 7.18, -3.384], [-3.384, 3.59, -3.384], [1.692, 2.393, -3.384], [0.0, 8.376, -3.384], [1.692, 7.18, -3.384], [0.0, 3.59, -3.384], [-1.692, 2.393, -3.384], [3.384, 3.59, -3.384], [-6.769, 4.786, -1.692], [-1.692, 5.983, -1.692], [3.384, 4.786, -1.692], [-5.077, 5.983, -1.692], [-3.384, 4.786, -1.692], [1.692, 5.983, -1.692], [0.0, 4.786, -1.692], [-1.692, 1.197, -1.692], [1.692, 2.393, 0.0], [0.0, 8.376, 0.0], [-1.692, 2.393, 0.0], [3.384, 3.59, 0.0], [-1.692, 7.18, 0.0], [-3.384, 3.59, 0.0], [1.692, 7.18, 0.0], [0.0, 3.59, 0.0], [3.384, 4.786, 1.692], [-5.077, 5.983, 1.692], [0.0, 4.786, 1.692], [-1.692, 1.197, 1.692], [-6.769, 4.786, 1.692], [-1.692, 5.983, 1.692], [-3.384, 4.786, 1.692], [1.692, 5.983, 1.692], [-1.692, 2.393, 3.384], [3.384, 3.59, 3.384], [1.692, 7.18, 3.384], [0.0, 3.59, 3.384], [1.692, 2.393, 3.384], [0.0, 8.376, 3.384], [-1.692, 7.18, 3.384], [-3.384, 3.59, 3.384], [-0.002, 4.774, 5.084], [-1.689, 1.198, 5.098], [-3.383, 4.788, 5.062], [1.687, 5.981, 5.071], [3.379, 4.788, 5.061], [-5.082, 5.985, 5.1], [-0.002, 0.001, 5.076], [-1.691, 5.981, 5.072], [-3.374, 3.578, 6.724], [3.367, 3.578, 6.723], [1.697, 7.2, 6.748], [-1.706, 7.2, 6.751], [-0.004, 8.375, 6.751], [-0.003, 3.596, 6.795], [-1.683, 2.391, 6.819], [1.678, 2.389, 6.824], [3.363, 4.792, 8.344], [-3.37, 4.785, 8.354], [1.722, 6.009, 8.42], [-1.735, 6.011, 8.424], [-0.005, 4.871, 8.428], [-0.003, 9.55, 8.445], [-1.711, 1.208, 8.57], [1.706, 1.206, 8.577], [-3.399, 3.74, 10.08], [3.419, 3.787, 10.09], [0.012, 8.413, 10.167], [1.884, 7.102, 10.214], [-1.911, 7.102, 10.222], [-0.01, 4.068, 10.309], [-2.012, 1.52, 11.469], [1.935, 1.561, 11.464], [-2.182, 6.436, 11.531], [2.155, 6.437, 11.532], [-0.04, 1.528, 11.54], [-0.015, 6.389, 11.66], [-2.137, 4.409, 12.276], [2.075, 4.405, 12.263], [-4.555, 4.59, 12.568], [4.526, 4.582, 12.607], [-0.005, 9.301, 12.704], [-0.028, 4.567, 12.797], [-2.311, 2.547, 13.328], [2.28, 2.565, 13.328], [0.006, 2.572, 13.506], [-0.026, 7.325, 13.549], [2.178, 7.475, 13.527], [-2.226, 7.459, 13.546], [2.243, 5.478, 14.319], [-2.28, 5.468, 14.299], [-0.042, 0.654, 14.522], [-4.514, 5.506, 14.496], [4.391, 5.502, 14.53], [0.003, 5.456, 14.673], [-4.518, 3.597, 15.405], [0.01, 3.565, 15.466], [4.441, 3.582, 15.429], [0.077, 1.702, 16.319], [-2.356, 6.467, 16.305], [2.23, 6.498, 16.317], [-0.035, 6.478, 16.492], [-2.28, 1.663, 16.438], [2.252, 1.678, 16.449], [-4.517, 4.45, 17.302], [0.084, 4.475, 17.4], [4.407, 4.445, 17.321], [-0.021, 9.375, 17.392], [-2.26, 4.59, 17.362], [2.242, 4.584, 17.366], [2.262, 7.369, 18.356], [-0.037, 2.549, 18.314], [-2.263, 7.339, 18.285], [0.116, 7.464, 18.328], [-2.343, 2.695, 18.313], [2.238, 2.711, 18.402], [-4.553, 5.483, 19.237], [-0.01, 5.478, 19.262], [4.486, 5.485, 19.217], [2.234, 5.445, 19.387], [-0.048, 0.628, 19.382], [-2.359, 5.457, 19.359], [-2.285, 3.584, 20.241], [2.252, 3.539, 20.29], [-0.012, 8.368, 20.273]]}, "structure_relaxed_in_r2scan": {"lattice_angstrom": [[6.769, 4.786, 0.0], [-6.769, 4.786, 0.0], [-1.002, 1.51, 34.044]], "species": ["Nb", "Nb", "N", "Nb", "N", "N", "Nb", "Nb", "N", "Nb", "N", "N", "Nb", "Nb", "N", "N", "N", "Nb", "Nb", "N", "N", "N", "Nb", "B", "B", "B", "As", "As", "As", "As", "As", "As", "As", "B", "As", "B", "B", "B", "B", "As", "B", "As", "B", "As", "B", "As", "B", "As", "B", "As", "B", "As", "B", "As", "B", "As", "B", "As", "B", "As", "B", "As", "B", "As", "B", "As", "B", "As", "B", "As", "B", "As", "B", "As", "B", "As", "B", "As", "B", "As", "B", "As", "B", "As", "B", "As", "B", "As", "B", "As", "B", "As", "B", "As", "As", "As", "B", "B", "As", "As", "B", "B", "B", "B", "As", "As", "B", "B", "As", "As", "As", "As", "As", "B", "B", "As", "Nb", "Nb", "N", "N", "N", "Nb", "Nb", "Nb", "N", "N", "Nb", "N", "N", "N", "Nb", "N", "Nb", "Nb", "N", "N", "N", "Nb", "Nb", "Nb", "N", "N", "N", "Nb", "Nb", "Nb", "N", "N", "N", "Nb", "Nb", "Nb", "N", "N", "N", "N", "N", "N", "Nb", "Nb", "Nb", "N", "N", "N", "Nb", "Nb", "Nb", "N", "N", "N"], "cartesian_positions_angstrom": [[1.182, 4.996, -12.948], [5.39, 5.008, -12.935], [-1.19, 5.016, -12.866], [-3.406, 4.871, -12.822], [-5.732, 4.95, -12.812], [3.251, 5.018, -12.664], [3.388, 2.989, -11.813], [-1.158, 3.027, -11.86], [-1.267, 7.846, -11.811], [0.715, 7.769, -11.819], [1.091, 3.091, -11.792], [-3.426, 3.097, -11.472], [0.896, 1.108, -11.1], [-1.348, 5.862, -11.051], [-1.094, 1.062, -11.0], [0.853, 5.887, -11.012], [-3.531, 5.838, -10.948], [3.701, 6.065, -10.577], [1.04, 4.248, -9.981], [3.162, 4.033, -9.934], [-5.773, 4.084, -9.905], [-1.222, 3.952, -9.863], [-3.499, 4.308, -9.505], [-6.386, 4.658, -8.651], [-0.784, 4.522, -8.572], [3.379, 4.608, -8.577], [2.004, 6.238, -8.471], [1.705, 1.454, -8.462], [-1.811, 6.221, -8.436], [5.186, 5.796, -8.415], [-3.368, 3.578, -6.813], [0.068, 8.362, -6.814], [-0.085, 3.552, -6.791], [-1.726, 2.275, -6.745], [3.382, 3.626, -6.723], [1.681, 2.453, -6.722], [-1.693, 7.237, -6.712], [1.753, 7.162, -6.672], [-3.372, 4.794, -5.11], [1.682, 5.956, -5.045], [0.011, -0.006, -5.097], [-1.695, 5.999, -5.062], [-0.03, 4.785, -5.1], [-1.689, 1.174, -5.038], [3.384, 4.804, -5.054], [-5.077, 5.989, -5.071], [-1.692, 7.18, -3.384], [-3.384, 3.59, -3.384], [1.692, 2.393, -3.384], [0.0, 8.376, -3.384], [1.692, 7.18, -3.384], [0.0, 3.59, -3.384], [-1.692, 2.393, -3.384], [3.384, 3.59, -3.384], [-6.769, 4.786, -1.692], [-1.692, 5.983, -1.692], [3.384, 4.786, -1.692], [-5.077, 5.983, -1.692], [-3.384, 4.786, -1.692], [1.692, 5.983, -1.692], [0.0, 4.786, -1.692], [-1.692, 1.197, -1.692], [1.692, 2.393, 0.0], [0.0, 8.376, 0.0], [-1.692, 2.393, 0.0], [3.384, 3.59, 0.0], [-1.692, 7.18, 0.0], [-3.384, 3.59, 0.0], [1.692, 7.18, 0.0], [0.0, 3.59, 0.0], [3.384, 4.786, 1.692], [-5.077, 5.983, 1.692], [0.0, 4.786, 1.692], [-1.692, 1.197, 1.692], [-6.769, 4.786, 1.692], [-1.692, 5.983, 1.692], [-3.384, 4.786, 1.692], [1.692, 5.983, 1.692], [-1.692, 2.393, 3.384], [3.384, 3.59, 3.384], [1.692, 7.18, 3.384], [0.0, 3.59, 3.384], [1.692, 2.393, 3.384], [0.0, 8.376, 3.384], [-1.692, 7.18, 3.384], [-3.384, 3.59, 3.384], [0.001, 4.769, 5.086], [-1.696, 1.192, 5.092], [-3.376, 4.791, 5.06], [1.684, 5.98, 5.066], [3.373, 4.788, 5.06], [-5.081, 5.976, 5.091], [-0.005, 0.004, 5.074], [-1.683, 5.978, 5.067], [-3.366, 3.572, 6.716], [3.37, 3.569, 6.714], [1.706, 7.203, 6.737], [-1.701, 7.201, 6.74], [0.002, 8.373, 6.744], [0.0, 3.592, 6.805], [-1.681, 2.38, 6.816], [1.682, 2.381, 6.813], [3.357, 4.772, 8.345], [-3.354, 4.77, 8.353], [1.736, 6.013, 8.412], [-1.733, 6.013, 8.419], [0.003, 4.886, 8.42], [0.005, 9.547, 8.439], [-1.715, 1.173, 8.564], [1.723, 1.177, 8.559], [-3.324, 3.69, 10.081], [3.331, 3.698, 10.073], [0.016, 8.372, 10.14], [1.938, 7.076, 10.227], [-1.942, 7.076, 10.241], [-0.003, 4.09, 10.3], [-1.972, 1.442, 11.487], [1.93, 1.466, 11.47], [-2.193, 6.422, 11.545], [2.192, 6.411, 11.53], [-0.024, 1.457, 11.475], [-0.006, 6.416, 11.7], [-2.071, 4.389, 12.293], [2.05, 4.361, 12.246], [-4.539, 4.555, 12.562], [4.548, 4.552, 12.585], [0.004, 9.217, 12.663], [-0.003, 4.573, 12.783], [-2.318, 2.519, 13.276], [2.323, 2.516, 13.274], [0.005, 2.536, 13.404], [0.003, 7.323, 13.694], [2.09, 7.454, 13.448], [-2.081, 7.443, 13.489], [2.253, 5.446, 14.327], [-2.23, 5.452, 14.312], [-0.023, 0.675, 14.502], [-4.427, 5.474, 14.529], [4.376, 5.45, 14.563], [0.086, 5.364, 14.705], [-4.469, 3.583, 15.373], [0.056, 3.52, 15.478], [4.463, 3.561, 15.443], [0.191, 1.68, 16.294], [-2.412, 6.464, 16.311], [2.3, 6.54, 16.288], [0.008, 6.439, 16.491], [-2.223, 1.66, 16.417], [2.268, 1.701, 16.447], [-4.47, 4.419, 17.263], [0.199, 4.446, 17.452], [4.385, 4.426, 17.321], [0.008, 9.36, 17.421], [-2.23, 4.583, 17.404], [2.296, 4.595, 17.387], [2.28, 7.326, 18.346], [0.003, 2.527, 18.305], [-2.212, 7.321, 18.285], [0.19, 7.443, 18.256], [-2.396, 2.668, 18.247], [2.294, 2.704, 18.432], [-4.52, 5.43, 19.254], [0.042, 5.482, 19.278], [4.548, 5.509, 19.247], [2.325, 5.366, 19.464], [0.119, 0.648, 19.424], [-2.394, 5.448, 19.44], [-2.301, 3.559, 20.231], [2.303, 3.499, 20.345], [0.064, 8.359, 20.251]]}}], "notes_on_the_results": {"notes": ["in cell 1 the two interfaces together are rich in the semiconductor's anions, as the search could choose among a face's endings and add atoms; a real contact with fewer to draw on could have another barrier", "the search could add or remove atoms at the chemical potentials given, as if from a reservoir, and the interface energy includes what that gained; had the two crystals been their only source, with pure elements left over, the same cells would give 2.15 J/m², or less if those elements reacted in turn"]}, "run_times": ["structure search with the learned potential PET-MAD (170 atoms): 879 s on 16 vCPUs (AMD EPYC).", "r²SCAN relaxation in our DFT code (170 atoms): 642 s on 16 vCPUs (AMD EPYC).", "r²SCAN single point in our DFT code (170 atoms): 612 s on 16 vCPUs (AMD EPYC)."]}